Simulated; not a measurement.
{"material": "amorphous SiO₂/largely crystalline HfO₂ with an oxide layer of 50% Hg and 50% Lu", "family": "dipole layers between amorphous silica and largely crystalline hafnia", "design": {"dopant": "Lu", "codopant": "Hg", "share": 50}, "added_cations_1e14_per_cm2": {"Hg": 3.63, "Lu": 3.63}, "method": "Learned potentials made this structure. NEP89 quenched the two films, and PET-MAD relaxed them, and then, with every mass set to 25 u, melted the middle of the stack at 5000 K, held it at 3200 K for 4.5 ps, cooled it to 1400 K in 9 ps and then to 100 K, and relaxed it. r²SCAN at 500 eV (PAW, Γ point, dipole correction) then relaxed it for up to 12 steps, towards 0.12 eV/Å. Atoms tagged 0 stayed where the potentials put them, and those tagged 2 moved as one body. The undoped stacks' and crystalline oxides' values were calculated beforehand in the DFT code, with the same PAW files. A threshold shift is the vacuum step of a blank, which is the same stack with a layer of HfO₂, less this stack's.", "check_against_measurements": "This method missed its check: for six elements, differences between mean shifts were 0.32 V off, where 0.25 was allowed and predicting no change gives 0.44. That supports a large change's direction, and not its size. The other quantities are unchecked. No measured shift was compared for Hg. No measured shift was compared for Lu.", "limits": "There is no silicon channel, gate metal or fixed charge, and the layer was put at the interface by hand. The potentials have no explicit long-range electrostatics. PET-MAD's energies favour large dipoles more than r²SCAN's do, so it probably exaggerates differences between layers. The slab's free faces can set its gap. The melt's height is fixed by an assumed volume for each oxide, which the added thickness mostly repeats.", "note": "This is one small glass. Its step scatters from glass to glass by 0.6 to 1.2 V, depending on the layer, so only the mean of many is a prediction. A state's shares are as the DFT code divides it among the atoms, and another division would give other shares.", "zero_of_the_shifts": "The blank only adds HfO₂ to HfO₂, which should shift nothing, yet its vacuum step lies 0.26 ± 0.05 V from that of the stack with no layer, for an unknown cause. So the zero of these shifts is unsure by about that much, and those from the blank were mostly more negative than the measured ones.", "left_out_of_the_mean_because": "the gap was under 0.2 eV", "r2SCAN": {"vacuum_step_hafnia_less_silica_eV": -1.46, "slab_gap_eV": 0.02, "highest_filled_state_shares": {"O": 0.93, "Si": 0.01, "Hf": 0.03, "Hg": 0.02, "Lu": 0.02}, "lowest_empty_state_shares": {"O": 0.89, "Si": 0.0, "Hf": 0.03, "Hg": 0.02, "Lu": 0.06}, "threshold_shift_V": 0.433, "largest_force_left_eV_per_angstrom": 0.118, "dopants": {"Hg": {"effective_coordination_number": 1.52, "oxygen_bond_angstrom": 2.052, "share_of_its_oxygens_on_Si": 0.67, "share_of_its_oxygens_on_Hf": 0.17}, "Lu": {"effective_coordination_number": 5.16, "oxygen_bond_angstrom": 2.167, "share_of_its_oxygens_on_Si": 0.44, "share_of_its_oxygens_on_Hf": 0.56}}, "Si_O_Si_bridges": 38, "oxygens_on_one_Si": 20, "O_O_bonds": 0}, "structure_from_the_learned_potentials": {"cell_angstrom": [10.5, 10.5, 29.0], "elements": "O Si O Si O O O O O O Si O Si O O O O Si O Si O O O Si O O Si O O O O Si Si Si O O Si O Si O O O O O O O Si Si Si O Si O Si Si O Si O O O O Si O Si Si O O O O O O Si O O Hf O O O O O O O Hf O O Hf O O Hf Hf Hf Hf O O O O O Hf O O O O O Hf O Hf Hf Hf O Hf O Hf Hf O O O Hf O Hf Hf O O O O Hf O O O O O O Hf O O Hf O O Hf O O Hf Hf O O O O Hg O Lu O Hg O Lu Hg O Lu O Lu O O O Hg O", "tags": "100011000101101101011011100110011111000111001110001001111000010000000100112112122211122211122211212112212121122112112112212212222112221121122211111111111111111111", "positions_angstrom": [[1.472, 3.874, 9.544], [8.499, 0.38, 6.414], [6.005, 5.307, 8.007], [9.253, 5.872, 6.949], [7.851, 2.285, 12.034], [6.698, 3.731, 10.14], [2.183, 1.842, 8.195], [8.112, 10.235, 7.858], [0.698, 2.908, 6.275], [6.164, 8.883, 9.049], [9.8, 2.844, 7.122], [9.92, 6.548, 10.767], [1.052, 2.294, 9.281], [5.594, 0.103, 7.388], [3.27, 3.108, 11.286], [3.006, 0.743, 12.565], [1.512, 9.627, 7.864], [6.236, 8.002, 10.384], [10.091, 1.973, 8.458], [8.963, 7.417, 9.77], [4.198, 4.299, 9.311], [7.318, 10.379, 5.402], [6.811, 0.816, 9.838], [2.906, 4.296, 10.242], [4.258, 0.842, 16.185], [7.854, 5.862, 6.117], [1.434, 7.113, 6.1], [2.321, 2.448, 16.954], [2.734, 8.234, 9.862], [1.994, 0.681, 5.835], [9.397, 4.352, 7.488], [7.248, 3.196, 17.337], [3.921, 2.244, 17.021], [2.253, 2.057, 11.992], [9.116, 8.983, 10.112], [5.996, 3.938, 12.782], [5.011, 2.874, 6.199], [5.503, 6.865, 5.899], [4.252, 7.87, 5.907], [6.456, 9.121, 11.612], [4.938, 7.095, 10.629], [1.162, 1.607, 10.764], [9.069, 6.907, 8.213], [4.816, 9.271, 5.191], [9.104, 2.95, 14.374], [2.704, 5.75, 10.96], [7.172, 3.757, 11.699], [2.5, 8.381, 8.255], [2.096, 2.129, 6.591], [8.59, 2.023, 6.392], [3.372, 7.244, 11.03], [5.71, 4.23, 5.618], [5.738, 3.947, 8.883], [9.331, 6.096, 12.227], [5.525, 8.835, 14.266], [8.173, 1.875, 13.642], [1.593, 2.916, 13.188], [1.685, 7.072, 7.72], [0.053, 6.23, 5.981], [9.991, 10.393, 6.108], [1.025, 9.971, 6.334], [7.454, 6.974, 10.252], [6.66, 10.376, 8.57], [6.28, 5.552, 6.406], [3.852, 8.416, 7.374], [5.303, 1.534, 5.317], [3.381, 3.003, 6.165], [5.571, 2.79, 7.744], [1.128, 8.597, 5.505], [3.353, 7.843, 12.532], [5.718, 0.02, 5.765], [2.946, 6.941, 5.414], [3.654, 5.216, 14.112], [7.411, 7.562, 14.593], [6.369, 9.113, 21.989], [7.703, 8.994, 15.896], [4.586, 4.968, 20.242], [6.366, 3.866, 21.99], [1.922, 6.829, 14.784], [8.119, 3.54, 23.801], [8.119, 8.792, 23.802], [4.617, 4.98, 22.284], [2.838, 5.114, 17.939], [1.088, 5.391, 20.033], [9.681, 6.145, 19.522], [9.868, 9.114, 21.986], [1.125, 1.098, 23.749], [8.117, 10.229, 22.276], [1.632, 4.796, 14.044], [3.973, 7.364, 14.504], [4.088, 8.868, 18.172], [9.871, 1.14, 21.794], [4.619, 1.098, 23.748], [2.865, 3.867, 21.991], [8.614, 6.27, 15.468], [4.373, 2.034, 18.589], [4.619, 10.228, 22.276], [6.469, 4.116, 18.393], [1.116, 3.538, 23.809], [9.801, 8.07, 19.422], [2.398, 7.874, 18.912], [6.368, 6.39, 21.799], [2.867, 7.644, 23.38], [8.159, 5.064, 20.246], [2.867, 2.391, 23.376], [6.365, 5.75, 19.508], [9.868, 2.394, 23.377], [0.048, 5.528, 13.125], [1.296, 3.997, 17.913], [1.113, 8.791, 23.803], [1.118, 4.979, 22.283], [2.68, 1.247, 19.683], [7.825, 10.301, 19.83], [2.87, 1.144, 21.788], [10.213, 5.37, 17.728], [3.044, 6.117, 19.615], [4.614, 3.538, 23.804], [6.191, 0.743, 19.323], [5.462, 4.34, 14.653], [9.871, 3.863, 21.99], [8.111, 1.101, 23.746], [5.976, 9.739, 17.928], [1.124, 6.351, 23.752], [1.117, 10.23, 22.275], [4.866, 7.198, 19.043], [2.872, 6.394, 21.796], [2.866, 9.118, 21.994], [9.867, 6.39, 21.799], [8.12, 6.35, 23.754], [3.81, 8.304, 16.288], [9.254, 4.444, 15.852], [6.366, 1.141, 21.79], [4.619, 8.788, 23.802], [6.369, 7.642, 23.381], [8.876, 3.218, 17.396], [7.688, 6.891, 18.517], [9.868, 7.646, 23.378], [10.127, 9.239, 16.997], [4.536, 10.34, 20.091], [6.366, 2.393, 23.374], [8.12, 4.98, 22.281], [4.618, 6.347, 23.758], [1.172, 0.036, 20.256], [6.795, 1.635, 17.485], [1.497, 2.756, 19.436], [0.191, 0.228, 14.283], [8.289, 4.87, 11.966], [8.17, 8.86, 18.116], [4.606, 3.379, 16.121], [0.604, 7.884, 15.857], [0.795, 4.242, 15.711], [6.148, 10.458, 15.703], [4.701, 10.165, 12.21], [6.81, 1.464, 14.378], [8.166, 10.468, 11.186], [8.543, 7.34, 12.948], [0.874, 9.25, 18.732], [8.932, 0.44, 13.21], [7.111, 3.974, 15.862], [2.656, 10.365, 18.133], [2.366, 0.312, 15.47], [5.79, 6.329, 14.847]]}, "structure_after_r2SCAN": {"cell_angstrom": [10.5, 10.5, 29.0], "elements": "O Si O Si O O O O O O Si O Si O O O O Si O Si O O O Si O O Si O O O O Si Si Si O O Si O Si O O O O O O O Si Si Si O Si O Si Si O Si O O O O Si O Si Si O O O O O O Si O O Hf O O O O O O O Hf O O Hf O O Hf Hf Hf Hf O O O O O Hf O O O O O Hf O Hf Hf Hf O Hf O Hf Hf O O O Hf O Hf Hf O O O O Hf O O O O O O Hf O O Hf O O Hf O O Hf Hf O O O O Hg O Lu O Hg O Lu Hg O Lu O Lu O O O Hg O", "tags": "100011000101101101011011100110011111000111001110001001111000010000000100112112122211122211122211212112212121122112112112212212222112221121122211111111111111111111", "positions_angstrom": [[1.442, 3.823, 9.557], [8.499, 0.38, 6.414], [6.005, 5.307, 8.007], [9.253, 5.872, 6.949], [7.784, 2.099, 11.997], [6.735, 3.654, 10.09], [2.183, 1.842, 8.195], [8.112, 10.235, 7.858], [0.698, 2.908, 6.275], [6.203, 8.857, 9.032], [9.8, 2.844, 7.122], [9.883, 6.353, 10.736], [1.038, 2.256, 9.262], [5.594, 0.103, 7.388], [3.152, 3.077, 11.356], [3.06, 0.598, 12.429], [1.512, 9.627, 7.864], [6.239, 7.946, 10.343], [10.091, 1.973, 8.458], [8.97, 7.311, 9.781], [4.211, 4.229, 9.378], [7.318, 10.379, 5.402], [6.758, 0.786, 9.854], [2.876, 4.236, 10.249], [4.004, 0.453, 15.979], [7.854, 5.862, 6.117], [1.434, 7.113, 6.1], [2.015, 1.971, 16.854], [2.734, 8.239, 9.86], [1.994, 0.681, 5.835], [9.397, 4.352, 7.488], [7.012, 2.714, 17.241], [3.63, 1.821, 16.848], [2.208, 1.883, 11.933], [9.189, 8.857, 10.132], [5.898, 3.7, 12.694], [5.011, 2.874, 6.199], [5.503, 6.865, 5.899], [4.252, 7.87, 5.907], [6.488, 9.048, 11.586], [4.918, 7.079, 10.619], [1.14, 1.482, 10.698], [9.069, 6.907, 8.213], [4.816, 9.271, 5.191], [8.879, 2.569, 14.372], [2.666, 5.718, 10.869], [7.121, 3.58, 11.658], [2.5, 8.381, 8.255], [2.096, 2.129, 6.591], [8.59, 2.023, 6.392], [3.335, 7.19, 10.977], [5.71, 4.23, 5.618], [5.738, 3.947, 8.883], [9.299, 5.885, 12.181], [5.398, 8.462, 14.16], [7.91, 1.58, 13.591], [1.453, 2.536, 13.197], [1.685, 7.072, 7.72], [0.053, 6.23, 5.981], [9.991, 10.393, 6.108], [1.025, 9.971, 6.334], [7.442, 6.902, 10.243], [6.66, 10.376, 8.57], [6.28, 5.552, 6.406], [3.852, 8.416, 7.374], [5.303, 1.534, 5.317], [3.381, 3.003, 6.165], [5.571, 2.79, 7.744], [1.128, 8.597, 5.505], [3.243, 7.691, 12.511], [5.718, 0.02, 5.765], [2.946, 6.941, 5.414], [3.482, 4.84, 13.983], [7.227, 7.228, 14.417], [5.988, 8.502, 21.75], [7.482, 8.63, 15.772], [4.2, 4.416, 20.012], [5.985, 3.255, 21.751], [1.781, 6.428, 14.701], [7.738, 2.929, 23.562], [7.737, 8.18, 23.563], [4.235, 4.37, 22.045], [2.472, 4.634, 17.728], [0.721, 4.812, 19.794], [9.29, 5.652, 19.345], [9.486, 8.503, 21.746], [0.744, 0.487, 23.51], [7.736, 9.618, 22.037], [1.469, 4.397, 14.019], [3.827, 6.99, 14.356], [3.811, 8.377, 18.032], [9.489, 0.529, 21.556], [4.238, 0.487, 23.509], [2.484, 3.256, 21.752], [8.372, 5.9, 15.32], [4.077, 1.517, 18.413], [4.238, 9.617, 22.038], [6.13, 3.527, 18.3], [0.735, 2.927, 23.57], [9.506, 7.586, 19.207], [2.076, 7.394, 18.712], [5.987, 5.779, 21.56], [2.486, 7.033, 23.141], [7.801, 4.498, 20.031], [2.486, 1.78, 23.137], [5.995, 5.208, 19.34], [9.487, 1.783, 23.138], [-0.005, 5.225, 13.038], [0.921, 3.535, 17.774], [0.732, 8.18, 23.564], [0.736, 4.368, 22.044], [2.365, 0.716, 19.45], [7.473, 9.746, 19.697], [2.489, 0.533, 21.549], [9.868, 4.97, 17.55], [2.686, 5.617, 19.399], [4.232, 2.927, 23.565], [5.875, 0.245, 19.16], [5.252, 3.96, 14.543], [9.49, 3.252, 21.751], [7.73, 0.49, 23.507], [5.682, 9.264, 17.75], [0.743, 5.74, 23.513], [0.735, 9.619, 22.036], [4.528, 6.674, 18.862], [2.491, 5.783, 21.557], [2.485, 8.508, 21.755], [9.486, 5.779, 21.56], [7.738, 5.739, 23.515], [3.623, 7.917, 16.122], [8.97, 4.086, 15.776], [5.985, 0.53, 21.551], [4.238, 8.177, 23.563], [5.988, 7.031, 23.142], [8.636, 2.786, 17.345], [7.349, 6.376, 18.393], [9.487, 7.035, 23.139], [9.767, 8.672, 16.773], [4.189, 9.785, 19.858], [5.985, 1.782, 23.135], [7.738, 4.369, 22.042], [4.237, 5.736, 23.519], [0.786, -0.492, 20.006], [6.578, 1.138, 17.325], [1.161, 2.21, 19.255], [-0.07, -0.207, 14.13], [8.204, 4.702, 11.987], [7.82, 8.345, 17.963], [4.287, 2.997, 15.988], [0.351, 7.424, 15.62], [0.523, 3.837, 15.634], [5.928, 10.119, 15.568], [4.757, 10.12, 12.015], [6.48, 1.221, 14.237], [8.22, 10.406, 11.069], [8.56, 7.147, 12.923], [0.553, 8.754, 18.444], [8.602, 0.11, 13.219], [6.857, 3.582, 15.824], [2.324, 9.87, 17.896], [2.199, -0.193, 15.154], [5.632, 5.943, 14.696]]}, "run_times": ["melt and quench of 2 cells with the learned potential PET-MAD, 64 runs (162 atoms): 2,402 to 5,779 s each on 4 vCPUs (AMD EPYC, Intel Xeon).", "r²SCAN relaxation, 122 runs (162 atoms): 155 to 1,559 s each on 16 vCPUs (AMD EPYC, Intel Xeon).", "HSE06 single point, 3 runs (162 atoms): 502 to 911 s each on 16 vCPUs (AMD EPYC, Intel Xeon)."]}